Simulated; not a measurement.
{"formula": "AgHg(BF4)F2", "space_group": "P1", "property": "spin–orbit splittings at the band edges", "method": {"name": "r²SCAN with spin–orbit coupling", "program": "dft", "known_error": "In our tests on 11 semiconductors with no atom heavier than tellurium, r²SCAN's split-off energies were typically 5% under the measured ones (in Carrier and Wei, arXiv:cond-mat/0403409), while its gaps are usually too narrow, and its spin splittings have had only one test against measurement (Sakano et al., arXiv:1205.3005)."}, "notes": ["The bands, and so the gap, were made self-consistent with spin–orbit coupling, with no atom moved.", "Coordinates of k are in the reciprocal axes of the conventional cell.", "The remaining notes are on the crystal's structure and ground state.", "r²SCAN+rVV10 puts Cu's and Ag's filled d levels too high, so such a compound's gap is typically 1 to 2 eV too narrow, and can close."], "caution": "The crystal's structure or ground state is in some doubt; see the notes after the results.", "values": {"r²SCAN_gap_without_the_coupling_eV": 2.34, "r²SCAN_gap_with_the_coupling_eV": 2.25, "valence_top_at": "near k = (0.36, 0.53, 0.28)", "conduction_bottom_at": "Γ", "valence_spin_splitting_meV": 70, "conduction_spin_splitting_meV": 0, "conduction_spin_splitting_coefficient_α_eV_Å": "under 0.05"}, "structure": {"cell": {"a": 5.223, "b": 6.384, "c": 4.529, "alpha": 85.68, "beta": 75.07, "gamma": 60.59}, "sites": [["Ag", "1a", 0, 0, 0], ["Hg", "1a", 0.8757, 0.5006, 0.3971], ["B", "1a", 0.5101, 0.0926, 0.6099], ["F", "1a", -0.0209, 0.6443, 0.0129], ["F", "1a", 0.3864, -0.0335, 0.5079], ["F", "1a", 0.4407, 0.3043, 0.4584], ["F", "1a", 0.3996, 0.1336, 0.9254], ["F", "1a", 0.7663, 0.3778, 0.7987], ["F", "1a", 0.8309, -0.0558, 0.5363]], "relaxed_in": "r²SCAN+rVV10", "starting_structure": "a calculated one from the Alexandria database"}, "ground_state": {"method": "r²SCAN+rVV10", "program": "dft", "energy_above_hull_meV_per_atom": 89, "magnetic_order": "none"}, "notes_on_the_results": {"notes": ["Without the coupling, neither edge is a threefold level that lies clear of the other bands, so no split-off energy is given.", "Spins at the valence edge: the band's two branches lie 70 meV apart, with their spins roughly along [3 −1 −1]. The edge is a valley away from the k-points at which time reversal makes them meet, so it has no linear coefficient. Of such points the band comes nearest to the edge at the zone-boundary point k = (0.5, 0, 0.5), 22 meV lower, near which its branches part by 2αk, with α of 0.14 eV Å roughly along [1 0 −3], 0.06 roughly along [1 −2 0], and next to nothing at right angles to both.", "Spins at the conduction edge: the band's two branches lie within 1 meV of each other. Near Γ they have no splitting that is linear in k, or one with a coefficient under 0.05 eV Å. The fit gives about 0.044, which is too small to be resolved here.", "The remaining notes are on the crystal's structure and ground state.", "The crystal's relaxation moved far from the starting structure.", "The crystal's strongest bonds, judged by their lengths, formed chains before its relaxation, and now form a three-dimensional network."]}, "run_times": {"this_property": ["r²SCAN single point (9 atoms, 80 k-points): 18 s on 4 vCPUs (Intel Xeon).", "r²SCAN single point (9 atoms, 336 k-points): 12 s on 16 vCPUs (Intel Xeon).", "r²SCAN single point with band energies (9 atoms, 80 k-points, bands at 251 k-points): 11 s on 16 vCPUs (Intel Xeon).", "r²SCAN single point with band energies (9 atoms, 80 k-points, bands at 29 k-points): 7 s on 4 vCPUs (AMD EPYC).", "r²SCAN+SOC single point with band energies (9 atoms, 80 k-points, with a search for the band edges over many further k-points): 21 s on 16 vCPUs (Intel Xeon).", "Together these used 13 vCPU-minutes."]}}